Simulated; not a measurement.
{"series": "Guests making the same hops into vacancies of amorphous W₂C, in which only the guest changes", "guest": "Na", "host": "amorphous W₂C", "what": "One Na atom on a site of W, hopping into a vacancy of that site's element beside it. A real glass needn't diffuse by vacancies, which can close up, above all when it's warm.", "method": "Plane-wave PAW DFT in our DFT code, in neutral cells at the host's own lattice, with a Gaussian smearing of 0.1 eV and no vibrational terms. r²SCAN relaxed the atoms to about 0.025 eV/Å, and ran climbing-image elastic bands to 0.06, at the one k-point (¼, ¼, ¼) and without the program's default test that a top has only one unstable direction. Its energies are single points with a search for lower electronic states, on a shifted 2×2×2 mesh, with a smooth cutoff centred on 510 eV, and are extrapolated to no smearing. PBEsol and RPBE have the same structures, scaled to the host's volume in that functional, with no relaxation or search of their own, so a very low barrier can come out negative. They start from r²SCAN's state, or for a foreign guest from V to Ni afresh, with a moment on it.", "search": "The learned potential PET-MAD-S 1.6 tried 24 random vacancies, each with up to three of its nearest like atoms. 24 stayed open at both ends of a hop with a barrier, and each took its easiest such hop. r²SCAN ran 12 of them for the host's own atom, and these are among those that it confirmed. So they aren't a fair sample of all its sites, and probably favour that atom over a guest. A guest starts from that atom's band. The potential also relaxed three bowed paths for it, and r²SCAN ran the lowest that went another way, if that was about as low. Other neighbours' hops, and the vacancy's way back round the guest, weren't tried.", "definitions": "The substitution energy is that of exchanging a host atom for the guest, with both elements as reservoirs. It and the binding count from any lower state to which the host relaxed once its atom was put back (host_settled_by_eV). A vacancy's formation energy is against its own element too. The binding is positive where the guest makes the vacancy cheaper to form. The barrier is the path's top over its start. The activation over the host's own atom is the guest's barrier, less that atom's on the same hop and less the binding. An element's reference is its crystal, relaxed in each functional: body-centred cubic Na; body-centred cubic W. A rate is (kT/h) exp(−barrier/kT), with that prefactor assumed, for a guest that is already at the start. It ignores the hop back, and so is no rate of diffusion. Neighbours lie within 0.45 Å of the sum of the two covalent radii. Charges and volumes are Bader's, and are null where the program warned of unstable basins at or beside the guest, and for Be, whose charges proved erratic. Moments are Hirshfeld's, and in a host that is otherwise no magnet a small one on the cell alone may be an artefact. atoms_near lists those within 3.6 Å of the guest, by their x, y and z from it in Å. band is at the one k-point, and gives each image's distance of the guest from its start in Å, and its energy in eV. Of the other bands, an unfinished one was usually stopped as too high, so its top is no saddle, and one to no well ends under 0.05 eV below its top. band's_warnings are the program's own codes. estimated_change_at_a_relaxed_volume_eV comes from the pressures and the bulk modulus, and isn't included in any value.", "lab_check": "This sort of host hasn't been checked. In metallic glasses, changes between guests in the main method's mean activation over the host's own atom missed those in measured activation energies of diffusion by 105% of their size.", "known_errors": "Sites differ, and one guest's barriers in one host scatter by a median 60% of their mean. A missed path leaves a barrier too high. Twice as many bowed paths from another seed moved 48 barriers by a mean of 0.000 eV (0.0% of their mean size). Going from the one k-point to the mesh moved 1309 barriers of voids and vacancies by a mean of 0.05 eV (5% of their mean size), and a 3×3×3 mesh then moved 16 voids' barriers by a mean of 0.02 eV (1% of their mean size). VASP's r²SCAN, on the same structures, differed from 23 barriers by a mean of 0.005 eV (0.5% of their mean size). The test of a top's order left 13 voids' barriers unchanged, 12 of them in metallic glasses. Three more, in trial cells of nitrides, gave no comparison, as the repeat found a lower start. No larger cell was tried.", "the_host": {"cells": "3 periodic cells with no surface, chosen from four or five for a low energy and no strong Bragg peak, though so small a cell can be partly ordered or demixed. Learned potentials quenched them from the melt (NEP89, under 1 GPa, at about 200 and 800 K/ps). The learned PET-MAD-S 1.6 annealed each briefly and kept whichever of 510 or more local disturbances, swaps of unlike atoms among them, lowered it, and r²SCAN relaxed it to about zero stress. Such a glass can still settle further, and a deposited film can be more porous, less pure or crystalline.", "atoms_in_a_cell": {"C": 36, "W": 72}, "in_r²SCAN_without_spin": {"density_g_cm3": 16.52, "one_cell's_rough_bulk_modulus_GPa": 310, "states_at_the_Fermi_level_per_eV_and_atom": 0.44, "mean_Bader_charges_e": {"C": -1.6, "W": 0.8}}}, "over_the_hops": {"on_W_sites": {"substitution_energy_eV": {"count": 4, "mean": {"r²SCAN": 1.46, "PBEsol": 1.92, "RPBE": 1.78}, "r²SCAN's_range": [1.04, 1.86], "r²SCAN's_standard_error": 0.17, "methods'_agreement_beyond_0.05_eV": {"on_each_member's_sign": {"agree": 4, "disagree": 0}, "on_each_pair's_order": {"agree": 5, "disagree": 0, "too_close_to_tell": 1}}}, "binding_to_the_vacancy_eV": {"count": 2, "mean": {"r²SCAN": -0.16, "PBEsol": -0.1, "RPBE": -0.04}, "r²SCAN's_range": [-0.56, 0.24], "r²SCAN's_standard_error": 0.4, "methods'_agreement_beyond_0.05_eV": {"on_each_member's_sign": {"agree": 2, "disagree": 0}, "on_each_pair's_order": {"agree": 1, "disagree": 0}}}, "barrier_eV": {"count": 2, "mean": {"r²SCAN": 0.19, "PBEsol": 0.17, "RPBE": 0.16}, "r²SCAN's_range": [0.11, 0.27], "r²SCAN's_standard_error": 0.08, "methods'_agreement_beyond_0.05_eV": {"on_each_member's_sign": {"agree": 2, "disagree": 0}, "on_each_pair's_order": {"agree": 1, "disagree": 0}}}, "activation_over_the_host's_own_atom_eV": {"count": 2, "mean": {"r²SCAN": -0.49, "PBEsol": -0.51, "RPBE": -0.62}, "r²SCAN's_range": [-0.79, -0.18], "r²SCAN's_standard_error": 0.3, "methods'_agreement_beyond_0.05_eV": {"on_each_member's_sign": {"agree": 2, "disagree": 0}, "on_each_pair's_order": {"agree": 1, "disagree": 0}}}}}, "hops": [{"hop": 1, "cell": 2, "between_sites_of": "W", "no_barrier": "From both sites the guest relaxed to within 1 Å of one place, so it makes no hop between them.", "no_binding": "The guest's places with and without the vacancy are 2.0 Å apart, so the difference between two sites would count as binding.", "doubts": ["At the start, the guest lies over 1 Å from its place in the hop of the host's own atom."], "substitution_energy_eV": {"r²SCAN": 1.04, "PBEsol": 1.55, "RPBE": 1.33}, "barrier_of_the_host's_own_atom_eV": {"r²SCAN": 1.32, "PBEsol": 1.24, "RPBE": 1.26}, "vacancy's_formation_energy_with_no_guest_eV": {"r²SCAN": 1.78, "PBEsol": 2.27, "RPBE": 1.76}, "in_r²SCAN": {"with_no_vacancy": {"distance_from_the_site_Å": 0.4, "neighbours": {"C": {"count": 4, "shortest_Å": 2.38, "mean_Å": 2.46}, "W": {"count": 14, "shortest_Å": 2.82, "mean_Å": 3.22}}, "charge_e": 0.79, "volume_Å³": 6.8, "moment_μB": 0.0}, "at_the_start": {"neighbours": {"C": {"count": 4, "shortest_Å": 2.33, "mean_Å": 2.52}, "W": {"count": 12, "shortest_Å": 2.94, "mean_Å": 3.24}}, "charge_e": 0.8, "volume_Å³": 7.4, "moment_μB": 0.0, "atoms_near": "C -0.01 1.39 -1.87; C 0.92 0.80 2.04; C 0.06 -2.43 -0.85; C -1.22 2.34 0.88; W -0.22 -2.68 1.17; W -1.94 -2.00 -1.04; W -1.87 0.45 -2.33; W 1.77 -1.26 2.20; W 1.99 1.85 -1.51; W 0.82 2.92 0.90; W 2.84 1.09 1.06; W -0.63 -0.68 3.21; W -1.06 3.01 -1.07; W -2.83 -1.13 1.60; W -3.14 1.53 0.77"}}}, {"hop": 2, "cell": 2, "between_sites_of": "W", "barrier_eV": {"r²SCAN": 0.27, "PBEsol": 0.22, "RPBE": 0.24}, "end_over_start_eV": {"r²SCAN": -0.33, "PBEsol": -0.32, "RPBE": -0.31}, "substitution_energy_eV": {"r²SCAN": 1.86, "PBEsol": 2.27, "RPBE": 2.18}, "binding_to_the_vacancy_eV": {"r²SCAN": -0.56, "PBEsol": -0.53, "RPBE": -0.4}, "activation_over_the_host's_own_atom_eV": {"r²SCAN": -0.18, "PBEsol": -0.2, "RPBE": -0.33}, "barrier_of_the_host's_own_atom_eV": {"r²SCAN": 1.02, "PBEsol": 0.95, "RPBE": 0.97}, "vacancy's_formation_energy_with_no_guest_eV": {"r²SCAN": -0.14, "PBEsol": 0.26, "RPBE": -0.09}, "log10_of_the_hop's_rate_per_s": {"100 °C": {"r²SCAN": 9.2, "PBEsol": 9.9, "RPBE": 9.7, "spread": 0.7}, "400 °C": {"r²SCAN": 11.1, "PBEsol": 11.5, "RPBE": 11.4, "spread": 0.4}}, "in_r²SCAN": {"with_no_vacancy": {"distance_from_the_site_Å": 0.2, "neighbours": {"C": {"count": 4, "shortest_Å": 2.37, "mean_Å": 2.44}, "W": {"count": 10, "shortest_Å": 2.64, "mean_Å": 2.82}}, "charge_e": 0.74, "volume_Å³": 5.9, "moment_μB": 0.0}, "at_the_start": {"neighbours": {"C": {"count": 4, "shortest_Å": 2.35, "mean_Å": 2.39}, "W": {"count": 9, "shortest_Å": 2.63, "mean_Å": 2.95}}, "charge_e": 0.77, "volume_Å³": 6.4, "moment_μB": 0.0, "atoms_near": "C 2.24 0.67 0.23; C -2.18 -0.75 -0.51; C -0.38 -1.75 1.62; C 0.73 -0.83 -2.17; W 1.14 -0.26 2.35; W 1.79 0.96 -1.81; W -1.20 -0.09 -2.54; W -1.22 -2.62 -0.21; W -2.28 -0.77 1.69; W -2.73 1.19 -0.39; W -0.53 2.86 -1.01; W -1.16 2.12 2.00; W 1.76 2.72 0.67"}, "at_the_top": {"neighbours": {"C": {"count": 4, "shortest_Å": 2.19, "mean_Å": 2.35}, "W": {"count": 9, "shortest_Å": 2.61, "mean_Å": 3.11}}, "charge_e": 0.78, "volume_Å³": 6.7, "moment_μB": 0.0, "atoms_near": "C 0.31 -0.10 -2.17; C -0.80 -1.13 1.85; C 1.82 1.43 0.30; C -2.53 -0.12 -0.41; W 0.49 0.59 2.49; W -1.69 -2.09 0.01; W 1.31 1.70 -1.69; W -1.62 0.64 -2.40; W -2.64 -0.13 1.76; W 0.76 -2.60 1.82; W 2.19 -1.10 -2.42; W -0.55 -2.07 -2.75"}, "moving_most_across_the_top": "the guest", "at_the_end": {"neighbours": {"C": {"count": 3, "shortest_Å": 2.26, "mean_Å": 2.34}, "W": {"count": 11, "shortest_Å": 2.75, "mean_Å": 3.11}}, "charge_e": 0.76, "volume_Å³": 6.6, "moment_μB": 0.0}, "jump_Å": 1.95, "neighbours_left_behind": 6, "other_atoms_that_moved_over_1_Å": [], "band": [[0.0, 0.0], [0.2, 0.05], [0.5, 0.13], [0.8, 0.2], [1.0, 0.17], [1.4, -0.04], [1.7, -0.25], [1.9, -0.33], [1.9, -0.35]], "moved_with_spin": false, "rise_in_the_cell's_pressure_from_start_to_top_GPa": 0.01, "estimated_change_at_a_relaxed_volume_eV": {"barrier": 0.0}}}, {"hop": 3, "cell": 3, "between_sites_of": "W", "no_barrier": "From both sites the guest relaxed to within 1 Å of one place, so it makes no hop between them.", "no_binding": "The guest's places with and without the vacancy are 1.2 Å apart, so the difference between two sites might count as binding.", "substitution_energy_eV": {"r²SCAN": 1.49, "PBEsol": 1.85, "RPBE": 1.74}, "barrier_of_the_host's_own_atom_eV": {"r²SCAN": 0.36, "PBEsol": 0.34, "RPBE": 0.36}, "vacancy's_formation_energy_with_no_guest_eV": {"r²SCAN": 1.84, "PBEsol": 2.07, "RPBE": 1.82}, "in_r²SCAN": {"with_no_vacancy": {"distance_from_the_site_Å": 0.3, "neighbours": {"C": {"count": 2, "shortest_Å": 2.27, "mean_Å": 2.31}, "W": {"count": 12, "shortest_Å": 2.57, "mean_Å": 3.15}}, "charge_e": 0.76, "volume_Å³": 6.8, "moment_μB": 0.0}, "at_the_start": {"neighbours": {"C": {"count": 3, "shortest_Å": 2.59, "mean_Å": 2.67}, "W": {"count": 12, "shortest_Å": 3.05, "mean_Å": 3.31}}, "charge_e": 0.81, "volume_Å³": 8.0, "moment_μB": 0.0, "atoms_near": "C -1.71 1.81 0.72; C 2.06 0.82 1.44; C -0.06 -0.91 -2.61; W 2.88 0.87 -0.46; W 2.26 -1.25 1.62; C 1.64 -2.62 0.05; W -1.31 0.84 -2.74; W -3.16 0.45 -0.14; W -2.18 -2.01 1.20; C -2.78 -1.54 -0.74; W 1.27 2.66 -1.46; W -2.04 0.78 2.46; W -1.20 -2.47 -1.86; W -1.63 2.82 -1.08; W -0.27 -1.19 3.21"}}}, {"hop": 4, "cell": 3, "between_sites_of": "W", "doubts": ["Some of these results are doubtful; see the notes after them."], "barrier_eV": {"r²SCAN": 0.11, "PBEsol": 0.11, "RPBE": 0.07}, "end_over_start_eV": {"r²SCAN": 0.12, "PBEsol": 0.12, "RPBE": 0.07}, "substitution_energy_eV": {"r²SCAN": 1.45, "PBEsol": 2.0, "RPBE": 1.86}, "binding_to_the_vacancy_eV": {"r²SCAN": 0.24, "PBEsol": 0.33, "RPBE": 0.32}, "activation_over_the_host's_own_atom_eV": {"r²SCAN": -0.79, "PBEsol": -0.82, "RPBE": -0.9}, "barrier_of_the_host's_own_atom_eV": {"r²SCAN": 0.66, "PBEsol": 0.6, "RPBE": 0.65}, "vacancy's_formation_energy_with_no_guest_eV": {"r²SCAN": 0.94, "PBEsol": 1.28, "RPBE": 0.91}, "log10_of_the_hop's_rate_per_s": {"100 °C": {"r²SCAN": 11.4, "PBEsol": 11.4, "RPBE": 11.9, "spread": 0.5}, "400 °C": {"r²SCAN": 12.3, "PBEsol": 12.3, "RPBE": 12.6, "spread": 0.3}}, "in_r²SCAN": {"with_no_vacancy": {"distance_from_the_site_Å": 0.3, "neighbours": {"C": {"count": 3, "shortest_Å": 2.28, "mean_Å": 2.31}, "W": {"count": 13, "shortest_Å": 2.65, "mean_Å": 3.11}}, "charge_e": 0.77, "volume_Å³": 6.4, "moment_μB": 0.0}, "at_the_start": {"neighbours": {"C": {"count": 4, "shortest_Å": 2.21, "mean_Å": 2.46}, "W": {"count": 12, "shortest_Å": 2.68, "mean_Å": 3.2}}, "charge_e": 0.79, "volume_Å³": 6.7, "moment_μB": 0.0, "atoms_near": "C -0.86 -1.11 1.70; C 0.78 1.86 -0.91; C 2.45 -0.66 0.46; W -0.69 -2.58 0.11; C -2.50 0.74 -1.10; W 0.32 2.65 1.01; W 1.12 0.66 -2.63; W -1.77 -0.85 -2.21; W 2.69 1.46 -0.01; W -1.10 2.15 -1.90; W -0.42 0.34 3.15; W 2.24 -0.04 2.40; W 1.94 -2.63 0.83; C -0.91 -2.77 -2.02"}, "at_the_top": {"neighbours": {"C": {"count": 3, "shortest_Å": 2.15, "mean_Å": 2.28}, "W": {"count": 10, "shortest_Å": 2.71, "mean_Å": 3.15}}, "charge_e": 0.78, "volume_Å³": 6.9, "moment_μB": 0.0, "atoms_near": "C 0.12 -1.53 1.51; C -1.77 0.35 -1.48; C 1.56 1.40 -1.09; W 1.22 2.28 0.81; W -0.29 1.76 -2.19; W 0.21 -2.88 -0.14; W -0.92 -1.25 -2.48; W 0.49 -0.08 3.00; W -2.84 -1.20 -0.53; W -1.59 2.15 1.99; W 1.94 0.24 -2.80; C 0.39 2.06 2.73; C 3.28 -1.07 0.24; C -1.90 -2.95 0.12"}, "moving_most_across_the_top": "the guest", "at_the_end": {"neighbours": {"C": {"count": 3, "shortest_Å": 2.16, "mean_Å": 2.3}, "W": {"count": 10, "shortest_Å": 2.72, "mean_Å": 3.15}}, "charge_e": 0.77, "volume_Å³": 6.9, "moment_μB": 0.0}, "jump_Å": 1.26, "neighbours_left_behind": 7, "other_atoms_that_moved_over_1_Å": [], "band": [[0.0, 0.0], [0.2, 0.01], [0.4, 0.04], [0.6, 0.06], [0.7, 0.07], [1.0, 0.08], [1.3, 0.08]], "moved_with_spin": false, "rise_in_the_cell's_pressure_from_start_to_top_GPa": 0.33, "estimated_change_at_a_relaxed_volume_eV": {"barrier": 0.01}}, "notes_on_the_results": {"doubts": ["The end lies under 0.05 eV below the top, on the band or in the single points, so the guest may fall straight back."]}}], "run_times": ["r²SCAN relaxations and elastic bands in our DFT code, for a hop into a vacancy, 4 runs (107 atoms): 27 to 54 s each on one H200.", "searches for lower electronic states, and single points in r²SCAN, PBEsol and RPBE, in our DFT code, 7 runs (107 to 108 atoms): 27 to 97 s each on one H200.", "a search for paths on the learned potential PET-MAD-S 1.6, 4 runs (107 atoms): 46 to 632 s each on 4 vCPUs (AMD EPYC).", "r²SCAN relaxations and elastic bands in our DFT code, for a hop into a vacancy, 4 runs (107 atoms): 16 to 33 s each on one H100.", "searches for lower electronic states, and single points in r²SCAN, PBEsol and RPBE, in our DFT code, 8 runs (107 to 108 atoms): 29 to 82 s each on one H100.", "r²SCAN relaxations in our DFT code, of a guest on the host's site, 4 runs (108 atoms): 149 to 382 s each on 8 vCPUs (AMD EPYC, Intel Xeon).", "r²SCAN relaxation of an element's crystal in our DFT code, 2 runs (1 atoms): 8 to 9 s each on 8 vCPUs (AMD EPYC).", "PBEsol relaxation of an element's crystal in our DFT code, 2 runs (1 atoms): 6 to 7 s each on 8 vCPUs (AMD EPYC).", "RPBE relaxation of an element's crystal in our DFT code, 2 runs (1 atoms): 7 to 8 s each on 8 vCPUs (AMD EPYC)."]}